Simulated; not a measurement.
{"case": "Sn in place of Ge or Si at the interface of Si₀.₇₅Ge₀.₂₅ on Si(110)", "method": "The results below are calculated by density functional theory, and not measured. Each follows the name of its functional. The learned potential PET-MAD relaxed 198 starting structures. From its lowest, r²SCAN in our DFT code (PAW, 500 eV, Gaussian smearing of 0.1 eV) relaxed 16 to 0.02 eV/Å on a shifted 3×3 k-mesh, and gave the listed sites' values on 5×5. The cell keeps the clean superlattice's size. HSE06, also in our DFT code, ran on the whole cell at r²SCAN's structures. Its value is its difference from r²SCAN on 3×3, added to r²SCAN's. Taking that on 2×2 instead moves the energies and shifts that are given by up to 0.01 eV. Band edges are the bulk crystal's in the same functional, placed in the cell by the potential at its atoms. For the lower density, only each region's lowest site, and any undistorted rival of a distorted one, were relaxed again by r²SCAN in a wider cell, with spin where they had it and values on 2×3. The meshes leave a change of under about 0.03 eV between the densities unresolved. A site has spin only where a moment is given. Nothing has spin–orbit coupling.", "check_against_measurements": "Eight partition energies, of B, P and As between Si or Ge and SiGe and of Be and Zn at junctions on GaAs and InP, were compared with values worked out from measured concentrations, after scaling to the measured alloy where that differed. r²SCAN had the preferred side right in all eight and missed them by 0.05 eV (root mean square), and HSE06 by 0.07 eV, against 0.12 eV for guessing no preference. Arsenic was tested only against Ge, and the values on Si are means over two ordered alloys, of which that with 25% Ge gave P no preference. No measurement tested the segregation energies to the interface itself, the shifts, the offsets, any interstitial, any other dopant or host, or any other sort of junction.", "numerical_checks": "In 13 cases at such junctions, r²SCAN single points in VASP came within 0.02 eV of our DFT code's for one segregation energy each and any shift, and a finer k-mesh moved those by up to 0.02 eV. A longer search found no lower site for that energy. In eight more, with Li, Na, Cu, Br, Tl, Pb, Sc and Cd, r²SCAN in VASP came within 0.03 eV.", "limits": "This is one ordered interface at 0 K, with one dopant atom in each cell. It has no steps, dislocations, vacancies, clusters or second phases, which can dominate a real sample, and nothing tests whether so much of the dopant would dissolve.", "interface": "Calculated figures here are r²SCAN's, unless another method is named. The cell is a coherent (110) superlattice of 27 Å of Si and 27 Å of Si₀.₇₅Ge₀.₂₅, in the diamond structure, at r²SCAN's lattice constant of Si (a = 5.444 Å). The Si₀.₇₅Ge₀.₂₅ is compressed by 0.9% in the plane. The Si₀.₇₅Ge₀.₂₅ is an ordered stand-in for the random alloy, in which every atom has one Ge and three Si neighbours. The atoms and the period were relaxed in r²SCAN from the ideal lattice's sites. No intermixed or stepped interface was tried, and there are no dislocations.", "definitions": "The segregation energy is that of the cell with Sn on the lowest site found at the interface, less that with it on the lowest found in one side's interior, both in place of Ge or Si. It is negative where the dopant prefers the interface, which reaches from about 5.0 Å under the boundary to 3.9 Å over it. The boundary is the height at which Si, below, meets Si₀.₇₅Ge₀.₂₅. The energies in sites count from that lowest site at the interface. Every cell is neutral and has one dopant, so in an interior too the dopants form a sheet. Its carriers can pass to the other side, 1 to 2 nm away, so that reference isn't a bulk crystal's at a set Fermi level. The shift is the rise that the dopant gives to the bands of Si₀.₇₅Ge₀.₂₅ against those of Si, from the electrostatic potential at each side's deep atoms, followed along its slope to the boundary. Only one of the cell's two interfaces is doped. An offset is the edge of Si₀.₇₅Ge₀.₂₅ less that of Si. Sn was also tried as an interstitial, with DFT only where the potential put that near the lowest. Sites that replace different atoms are compared at the chemical potentials that the crystals Si and Si₃Ge set.", "warnings": ["The alloy is one ordered arrangement. In r²SCAN two such alloys on Si departed from a steady trend with Ge by about 0.1 eV in the conduction offset and 0.06 eV in donors' energies, so smaller values needn't have a random alloy's sign."], "dopant_density_in_1e14_per_cm2": 1.19, "segregation_energy_eV": {"from the interior of Si": {"r2SCAN": -0.02, "HSE06": -0.02}, "from the interior of Si₀.₇₅Ge₀.₂₅": {"r2SCAN": -0.02, "HSE06": -0.02}}, "band_offset_shift_eV": {"r2SCAN": 0.0, "HSE06": 0.0}, "lowest_site_at_the_interface": {"relaxed_in": "r2SCAN", "place": "the first atomic layer of Si", "sort": "in place of Si", "height_over_the_boundary_A": -1.0, "neighbours": "3 Si at 2.53 Å and 1 Ge at 2.57 Å", "replaces_atom": 105}, "partition_energy_eV": {"inside Si₀.₇₅Ge₀.₂₅ less inside Si": {"r2SCAN": 0.01, "HSE06": 0.01}}, "band_offsets_eV": {"r2SCAN": {"clean": {"valence": 0.18, "conduction": -0.09}, "doped": {"valence": 0.18, "conduction": -0.09}}, "HSE06": {"clean": {"valence": 0.2, "conduction": -0.09}, "doped": {"valence": 0.2, "conduction": -0.09}}}, "at_a_lower_density_in_r2SCAN": {"dopant_density_in_1e14_per_cm2": 0.6, "segregation_energy_eV": {"from the interior of Si": -0.02, "from the interior of Si₀.₇₅Ge₀.₂₅": -0.02}, "band_offset_shift_eV": 0.0, "neighbours_at_the_interface": "3 Si at 2.53 Å and 1 Ge at 2.56 Å"}, "sites": [{"relaxed_in": "r2SCAN", "place": "the interior of Si", "sort": "in place of Si", "height_over_the_boundary_A": -14.4, "neighbours": "4 Si at 2.53 to 2.54 Å", "replaces_atom": 49, "counts_as_the_interface": false, "energy_eV": {"r2SCAN": 0.02, "HSE06": 0.02}}, {"relaxed_in": "r2SCAN", "place": "the fifth atomic layer of Si", "sort": "in place of Si", "height_over_the_boundary_A": -8.7, "neighbours": "4 Si at 2.53 to 2.54 Å", "replaces_atom": 73, "counts_as_the_interface": false, "energy_eV": {"r2SCAN": 0.02}}, {"relaxed_in": "r2SCAN", "place": "the third atomic layer of Si", "sort": "in place of Si", "height_over_the_boundary_A": -4.8, "neighbours": "4 Si at 2.53 to 2.54 Å", "replaces_atom": 91, "counts_as_the_interface": true, "energy_eV": {"r2SCAN": 0.01}, "band_offset_shift_eV": {"r2SCAN": -0.01}}, {"relaxed_in": "r2SCAN", "place": "the second atomic layer of Si", "sort": "in place of Si", "height_over_the_boundary_A": -2.9, "neighbours": "4 Si at 2.53 to 2.54 Å", "replaces_atom": 99, "counts_as_the_interface": true, "energy_eV": {"r2SCAN": 0.01, "HSE06": 0.01}, "band_offset_shift_eV": {"r2SCAN": 0.0, "HSE06": 0.0}}, {"relaxed_in": "r2SCAN", "place": "the first atomic layer of Si", "sort": "in place of Si", "height_over_the_boundary_A": -1.0, "neighbours": "3 Si at 2.53 Å and 1 Ge at 2.57 Å", "replaces_atom": 105, "counts_as_the_interface": true, "energy_eV": {"r2SCAN": 0.0, "HSE06": 0.0}, "band_offset_shift_eV": {"r2SCAN": 0.0, "HSE06": 0.0}}, {"relaxed_in": "r2SCAN", "place": "the first atomic layer of Si₀.₇₅Ge₀.₂₅", "sort": "in place of Si", "height_over_the_boundary_A": 1.0, "neighbours": "3 Si at 2.53 to 2.54 Å and 1 Ge at 2.56 Å", "replaces_atom": 115, "counts_as_the_interface": true, "energy_eV": {"r2SCAN": 0.01}, "band_offset_shift_eV": {"r2SCAN": 0.0}}, {"relaxed_in": "r2SCAN", "place": "the interior of Si₀.₇₅Ge₀.₂₅", "sort": "in place of Ge", "height_over_the_boundary_A": 12.7, "neighbours": "3 Si at 2.52 to 2.53 Å and 1 Ge at 2.56 Å", "replaces_atom": 167, "counts_as_the_interface": false, "energy_eV": {"r2SCAN": 0.05}}, {"relaxed_in": "r2SCAN", "place": "the interior of Si₀.₇₅Ge₀.₂₅", "sort": "in place of Si", "height_over_the_boundary_A": 12.7, "neighbours": "3 Si at 2.52 to 2.54 Å and 1 Ge at 2.55 Å", "replaces_atom": 163, "counts_as_the_interface": false, "energy_eV": {"r2SCAN": 0.02, "HSE06": 0.02}}], "change_in_an_electrons_potential_energy": {"about": "In r²SCAN, with the dopant on that lowest site: the median over the other atoms in slices of 4 Å, against the deep atoms of Si.", "height_over_the_boundary_A": [-25, -21, -17, -13, -10, -6, -2, 2, 6, 10, 14, 18, 21, 25], "eV": [0.0, 0.0, 0.0, 0.0, 0.0, 0.0, 0.0, 0.0, 0.0, 0.0, 0.0, 0.0, 0.0, 0.0]}, "structures": {"about": "Cartesian positions in Å, both relaxed in r²SCAN. The doped one has the lowest site at the interface, and began from PET-MAD's relaxed structure. Atoms count from 1.", "cell": [[9.4299, 0.0, 0.0], [3.1433, 8.8906, 0.0], [0.0, 0.0, 54.2579]], "boundary_z": 26.69, "clean": ["Si -0.015 0.019 0.723", "Si 6.272 4.464 0.723", "Si 7.082 6.674 0.694", "Si 0.796 2.229 0.694", "Si 7.061 -0.008 0.693", "Si 3.918 4.437 0.693", "Si 3.150 2.212 0.707", "Si 9.436 6.657 0.707", "Si 3.925 7.783 2.631", "Si 7.069 3.338 2.630", "Si 6.284 7.782 2.619", "Si 9.428 3.337 2.619", "Si 6.284 1.113 2.619", "Si 3.141 5.558 2.619", "Si 3.930 1.110 2.634", "Si 10.217 5.555 2.634", "Si 3.139 2.227 4.552", "Si 9.427 6.672 4.551", "Si 7.069 6.668 4.545", "Si 0.782 2.223 4.546", "Si 7.073 0.002 4.546", "Si 3.929 4.448 4.546", "Si 0.000 0.000 4.557", "Si 6.286 4.445 4.557", "Si 3.926 1.113 6.475", "Si 10.213 5.559 6.475", "Si 6.285 7.780 6.472", "Si 9.428 3.336 6.473", "Si 3.928 7.780 6.479", "Si 7.071 3.335 6.480", "Si 6.285 1.113 6.472", "Si 3.141 5.558 6.472", "Si -0.002 0.001 8.402", "Si 6.284 4.447 8.402", "Si 7.071 6.669 8.398", "Si 0.784 2.224 8.399", "Si 7.070 0.001 8.398", "Si 3.926 4.446 8.398", "Si 3.141 2.224 8.400", "Si 9.428 6.669 8.401", "Si 3.927 7.781 10.326", "Si 7.070 3.336 10.326", "Si 6.285 7.781 10.324", "Si 9.428 3.336 10.324", "Si 6.285 1.113 10.324", "Si 3.142 5.558 10.324", "Si 3.928 1.112 10.325", "Si 10.214 5.558 10.325", "Si 3.141 2.223 12.250", "Si 9.428 6.669 12.249", "Si 7.070 6.669 12.249", "Si 0.784 2.224 12.249", "Si 7.070 0.001 12.249", "Si 3.927 4.446 12.249", "Si -0.002 0.001 12.250", "Si 6.284 4.446 12.251", "Si 3.927 1.113 14.175", "Si 10.214 5.558 14.175", "Si 6.285 7.781 14.175", "Si 9.428 3.335 14.175", "Si 3.928 7.780 14.174", "Si 7.071 3.335 14.174", "Si 6.285 1.112 14.175", "Si 3.142 5.558 14.175", "Si -0.001 0.001 16.098", "Si 6.285 4.446 16.099", "Si 7.071 6.669 16.100", "Si 0.784 2.223 16.100", "Si 7.071 0.001 16.101", "Si 3.927 4.447 16.100", "Si 3.142 2.224 16.099", "Si 9.428 6.669 16.100", "Si 3.928 7.780 18.023", "Si 7.071 3.335 18.023", "Si 6.285 7.780 18.025", "Si 9.429 3.335 18.026", "Si 6.285 1.112 18.026", "Si 3.142 5.557 18.027", "Si 3.927 1.113 18.024", "Si 10.214 5.557 18.024", "Si 3.142 2.222 19.949", "Si 9.429 6.668 19.949", "Si 7.071 6.670 19.952", "Si 0.785 2.224 19.952", "Si 7.071 0.000 19.952", "Si 3.929 4.445 19.952", "Si -0.001 0.002 19.945", "Si 6.285 4.447 19.945", "Si 3.930 1.110 21.873", "Si 10.217 5.555 21.873", "Si 6.284 7.779 21.879", "Si 9.427 3.334 21.879", "Si 3.926 7.782 21.868", "Si 7.070 3.336 21.867", "Si 6.287 1.113 21.878", "Si 3.144 5.558 21.877", "Si 0.000 -0.002 23.793", "Si 6.287 4.443 23.793", "Si 7.073 6.667 23.804", "Si 0.787 2.222 23.804", "Si 7.071 0.000 23.804", "Si 3.929 4.446 23.805", "Si 3.141 2.227 23.791", "Si 9.427 6.672 23.791", "Si 3.941 7.763 25.700", "Si 7.084 3.317 25.700", "Si 6.295 7.789 25.729", "Si 9.438 3.343 25.729", "Si 6.274 1.107 25.730", "Si 3.131 5.552 25.730", "Si 3.920 1.123 25.716", "Si 10.207 5.568 25.717", "Si 3.149 2.214 27.658", "Si 9.435 6.659 27.658", "Si 7.085 6.703 27.667", "Si 0.799 2.258 27.667", "Si 7.035 -0.001 27.667", "Si 3.892 4.444 27.667", "Ge -0.014 0.020 27.631", "Ge 6.273 4.465 27.631", "Si 3.937 1.100 29.586", "Si 10.224 5.545 29.586", "Si 6.313 7.774 29.617", "Si 9.456 3.328 29.617", "Ge 3.931 7.776 29.623", "Ge 7.075 3.331 29.623", "Si 6.283 1.084 29.617", "Si 3.139 5.530 29.617", "Si -0.003 0.005 31.581", "Si 6.283 4.451 31.580", "Si 7.046 6.670 31.565", "Si 0.760 2.225 31.566", "Si 7.080 0.026 31.566", "Si 3.936 4.472 31.566", "Ge 3.138 2.232 31.533", "Ge 9.424 6.676 31.532", "Si 3.937 7.769 33.492", "Si 7.080 3.324 33.492", "Si 6.283 7.753 33.515", "Si 9.427 3.308 33.515", "Si 6.313 1.106 33.515", "Si 3.169 5.551 33.515", "Ge 3.934 1.104 33.529", "Ge 10.220 5.550 33.529", "Si 3.139 2.230 35.480", "Si 9.425 6.675 35.481", "Si 7.078 6.693 35.465", "Si 0.792 2.247 35.465", "Si 7.047 0.003 35.465", "Si 3.904 4.448 35.465", "Ge -0.004 0.006 35.440", "Ge 6.283 4.451 35.440", "Si 3.936 1.102 37.393", "Si 10.223 5.547 37.392", "Si 6.312 7.774 37.415", "Si 9.456 3.329 37.414", "Ge 3.933 7.771 37.436", "Ge 7.078 3.326 37.435", "Si 6.283 1.085 37.415", "Si 3.140 5.530 37.415", "Si -0.006 0.008 39.385", "Si 6.281 4.453 39.384", "Si 7.047 6.672 39.365", "Si 0.760 2.227 39.365", "Si 7.077 0.024 39.365", "Si 3.934 4.470 39.365", "Ge 3.139 2.228 39.342", "Ge 9.425 6.673 39.341", "Si 3.935 7.770 41.296", "Si 7.079 3.325 41.295", "Si 6.282 7.753 41.316", "Si 9.426 3.308 41.316", "Si 6.312 1.106 41.315", "Si 3.169 5.552 41.315", "Ge 3.934 1.104 41.338", "Ge 10.220 5.550 41.338", "Si 3.136 2.231 43.287", "Si 9.423 6.676 43.287", "Si 7.076 6.692 43.266", "Si 0.789 2.247 43.266", "Si 7.046 0.004 43.266", "Si 3.903 4.450 43.265", "Ge -0.005 0.005 43.245", "Ge 6.281 4.450 43.244", "Si 3.934 1.103 45.199", "Si 10.221 5.549 45.199", "Si 6.313 7.775 45.215", "Si 9.456 3.330 45.215", "Ge 3.934 7.772 45.240", "Ge 7.077 3.327 45.240", "Si 6.281 1.086 45.216", "Si 3.138 5.531 45.215", "Si -0.008 0.010 47.188", "Si 6.279 4.455 47.188", "Si 7.047 6.672 47.166", "Si 0.760 2.227 47.166", "Si 7.076 0.025 47.165", "Si 3.932 4.470 47.165", "Ge 3.139 2.228 47.151", "Ge 9.426 6.673 47.151", "Si 3.932 7.773 49.100", "Si 7.076 3.328 49.100", "Si 6.279 7.753 49.114", "Si 9.423 3.308 49.114", "Si 6.313 1.108 49.114", "Si 3.170 5.553 49.114", "Ge 3.935 1.102 49.148", "Ge 10.222 5.549 49.149", "Si 3.134 2.234 51.095", "Si 9.420 6.680 51.095", "Si 7.074 6.695 51.063", "Si 0.788 2.250 51.063", "Si 7.045 0.005 51.064", "Si 3.902 4.451 51.064", "Ge -0.003 0.003 51.057", "Ge 6.283 4.449 51.057", "Si 3.921 1.121 53.023", "Si 10.208 5.566 53.023", "Si 6.323 7.781 53.014", "Si 9.467 3.336 53.014", "Ge 3.941 7.761 53.052", "Ge 7.085 3.316 53.051", "Si 6.271 1.078 53.013", "Si 3.128 5.523 53.013"], "doped": ["Si -0.012 0.025 0.696", "Si 6.274 4.470 0.696", "Si 7.084 6.680 0.667", "Si 0.798 2.235 0.667", "Si 7.064 -0.002 0.667", "Si 3.921 4.443 0.667", "Si 3.151 2.219 0.681", "Si 9.438 6.665 0.681", "Si 3.928 7.789 2.601", "Si 7.071 3.344 2.602", "Si 6.286 7.788 2.590", "Si 9.429 3.343 2.590", "Si 6.286 1.120 2.590", "Si 3.142 5.565 2.590", "Si 3.932 1.115 2.604", "Si 10.219 5.560 2.604", "Si 3.142 2.233 4.519", "Si 9.429 6.678 4.519", "Si 7.072 6.674 4.514", "Si 0.785 2.229 4.514", "Si 7.074 0.008 4.514", "Si 3.931 4.454 4.514", "Si 0.001 0.006 4.524", "Si 6.288 4.452 4.525", "Si 3.929 1.119 6.441", "Si 10.216 5.564 6.441", "Si 6.287 7.787 6.438", "Si 9.431 3.342 6.438", "Si 3.931 7.786 6.444", "Si 7.074 3.340 6.446", "Si 6.287 1.119 6.438", "Si 3.144 5.564 6.438", "Si 0.001 0.008 8.363", "Si 6.287 4.453 8.366", "Si 7.074 6.675 8.362", "Si 0.787 2.230 8.362", "Si 7.073 0.007 8.362", "Si 3.930 4.452 8.362", "Si 3.144 2.230 8.364", "Si 9.431 6.675 8.364", "Si 3.931 7.786 10.283", "Si 7.074 3.341 10.287", "Si 6.288 7.786 10.285", "Si 9.431 3.342 10.285", "Si 6.288 1.119 10.285", "Si 3.145 5.564 10.285", "Si 3.931 1.118 10.286", "Si 10.218 5.563 10.286", "Si 3.145 2.230 12.208", "Si 9.432 6.675 12.208", "Si 7.075 6.674 12.209", "Si 0.788 2.229 12.208", "Si 7.075 0.007 12.208", "Si 3.931 4.451 12.209", "Si 0.002 0.007 12.203", "Si 6.288 4.452 12.210", "Si 3.932 1.117 14.130", "Si 10.219 5.563 14.130", "Si 6.289 7.786 14.132", "Si 9.432 3.341 14.132", "Si 3.932 7.785 14.122", "Si 7.075 3.340 14.133", "Si 6.288 1.118 14.131", "Si 3.146 5.563 14.132", "Si 0.002 0.007 16.040", "Si 6.289 4.453 16.055", "Si 7.077 6.674 16.056", "Si 0.789 2.229 16.054", "Si 7.075 0.006 16.054", "Si 3.932 4.450 16.056", "Si 3.146 2.228 16.053", "Si 9.434 6.674 16.053", "Si 3.934 7.783 17.954", "Si 7.077 3.339 17.975", "Si 6.291 7.784 17.980", "Si 9.432 3.341 17.978", "Si 6.289 1.119 17.978", "Si 3.147 5.562 17.981", "Si 3.931 1.117 17.978", "Si 10.220 5.564 17.977", "Si 3.138 2.230 19.898", "Si 9.436 6.683 19.897", "Si 7.077 6.667 19.906", "Si 0.784 2.229 19.903", "Si 7.078 0.011 19.902", "Si 3.939 4.449 19.906", "Si 0.007 0.002 19.868", "Si 6.295 4.446 19.901", "Si 3.922 1.102 21.810", "Si 10.239 5.569 21.809", "Si 6.294 7.772 21.835", "Si 9.435 3.361 21.823", "Si 3.935 7.783 21.783", "Si 7.076 3.341 21.830", "Si 6.272 1.122 21.823", "Si 3.159 5.556 21.835", "Si -0.047 0.080 23.616", "Si 6.298 4.442 23.764", "Si 7.122 6.656 23.752", "Si 0.792 2.261 23.746", "Si 7.048 0.015 23.747", "Si 3.936 4.405 23.753", "Si 3.149 2.195 23.740", "Si 9.467 6.661 23.740", "Sn 3.950 7.763 25.674", "Si 7.092 3.319 25.676", "Si 6.480 7.782 25.707", "Si 9.431 3.329 25.706", "Si 6.302 1.117 25.705", "Si 3.088 5.385 25.708", "Si 3.961 1.139 25.691", "Si 10.192 5.543 25.691", "Si 3.159 2.180 27.659", "Si 9.476 6.648 27.659", "Si 7.136 6.691 27.673", "Si 0.806 2.294 27.675", "Si 7.008 0.013 27.675", "Si 3.899 4.402 27.674", "Ge -0.061 0.098 27.755", "Ge 6.281 4.465 27.610", "Si 3.928 1.092 29.600", "Si 10.245 5.559 29.600", "Si 6.324 7.766 29.614", "Si 9.465 3.355 29.622", "Ge 3.940 7.775 29.659", "Ge 7.080 3.335 29.610", "Si 6.266 1.094 29.622", "Si 3.154 5.526 29.613", "Si 0.003 0.007 31.605", "Si 6.292 4.448 31.575", "Si 7.051 6.667 31.565", "Si 0.757 2.231 31.566", "Si 7.085 0.038 31.565", "Si 3.947 4.473 31.564", "Ge 3.131 2.238 31.535", "Ge 9.430 6.691 31.536", "Si 3.940 7.774 33.510", "Si 7.083 3.329 33.491", "Si 6.287 7.757 33.512", "Si 9.428 3.314 33.514", "Si 6.316 1.113 33.514", "Si 3.174 5.555 33.511", "Ge 3.937 1.109 33.526", "Ge 10.226 5.555 33.526", "Si 3.142 2.233 35.477", "Si 9.430 6.680 35.477", "Si 7.083 6.699 35.460", "Si 0.795 2.254 35.462", "Si 7.050 0.008 35.462", "Si 3.906 4.452 35.460", "Ge -0.002 0.013 35.450", "Ge 6.284 4.459 35.436", "Si 3.938 1.107 37.389", "Si 10.225 5.553 37.389", "Si 6.316 7.780 37.409", "Si 9.459 3.336 37.409", "Ge 3.938 7.776 37.437", "Ge 7.081 3.332 37.428", "Si 6.284 1.091 37.409", "Si 3.141 5.536 37.409", "Si -0.003 0.013 39.382", "Si 6.283 4.458 39.376", "Si 7.050 6.677 39.357", "Si 0.762 2.232 39.358", "Si 7.080 0.031 39.358", "Si 3.937 4.475 39.357", "Ge 3.140 2.235 39.335", "Ge 9.427 6.681 39.335", "Si 3.937 7.776 41.290", "Si 7.080 3.331 41.286", "Si 6.284 7.759 41.305", "Si 9.427 3.314 41.306", "Si 6.314 1.113 41.306", "Si 3.171 5.558 41.305", "Ge 3.936 1.109 41.328", "Ge 10.223 5.555 41.328", "Si 3.139 2.237 43.275", "Si 9.426 6.682 43.275", "Si 7.079 6.699 43.254", "Si 0.792 2.254 43.254", "Si 7.048 0.010 43.254", "Si 3.905 4.455 43.254", "Ge -0.004 0.013 43.235", "Ge 6.283 4.459 43.233", "Si 3.936 1.110 45.186", "Si 10.222 5.555 45.186", "Si 6.314 7.782 45.201", "Si 9.457 3.337 45.201", "Ge 3.936 7.777 45.227", "Ge 7.079 3.332 45.225", "Si 6.282 1.092 45.201", "Si 3.139 5.537 45.201", "Si -0.006 0.016 47.172", "Si 6.281 4.461 47.171", "Si 7.048 6.678 47.149", "Si 0.761 2.233 47.149", "Si 7.078 0.032 47.149", "Si 3.934 4.477 47.149", "Ge 3.139 2.236 47.135", "Ge 9.426 6.681 47.135", "Si 3.934 7.780 49.082", "Si 7.077 3.335 49.082", "Si 6.280 7.760 49.095", "Si 9.423 3.314 49.095", "Si 6.314 1.116 49.095", "Si 3.171 5.561 49.095", "Ge 3.936 1.108 49.129", "Ge 10.223 5.554 49.129", "Si 3.136 2.241 51.073", "Si 9.422 6.686 51.073", "Si 7.077 6.701 51.042", "Si 0.791 2.256 51.042", "Si 7.046 0.012 51.042", "Si 3.903 4.457 51.042", "Ge -0.003 0.011 51.036", "Ge 6.284 4.456 51.036", "Si 3.923 1.127 53.000", "Si 10.210 5.573 53.000", "Si 6.324 7.788 52.989", "Si 9.468 3.343 52.989", "Ge 3.944 7.766 53.026", "Ge 7.087 3.321 53.026", "Si 6.273 1.084 52.989", "Si 3.129 5.529 52.989"]}, "run_times": ["r²SCAN relaxation in our DFT code, 17 runs (224 atoms): 134 to 341 s each on 16 vCPUs (AMD EPYC, Intel Xeon).", "search of the dopant's sites with the learned potential PET-MAD (224 atoms): 623 s on 16 vCPUs (AMD EPYC).", "r²SCAN single point in our DFT code, 29 runs (2 to 224 atoms): 4 to 411 s each on 16 vCPUs (AMD EPYC).", "HSE06 single point in our DFT code, 5 runs (224 atoms): 193 to 514 s each on 60 vCPUs (AMD EPYC, Intel Xeon).", "HSE06 single point in our DFT code, 5 runs (224 atoms): 105 to 130 s each on 32 vCPUs (AMD EPYC).", "r²SCAN relaxation in our DFT code, 4 runs (448 atoms): 118 to 360 s each on 32 vCPUs (AMD EPYC).", "r²SCAN single point in our DFT code, 4 runs (448 atoms): 191 to 306 s each on 32 vCPUs (AMD EPYC).", "r²SCAN band edges of a bulk crystal in our DFT code, 4 runs (2 to 8 atoms): 4 to 16 s each on 16 vCPUs (AMD EPYC).", "HSE06 band edges of a bulk crystal in our DFT code, 2 runs (2 to 8 atoms): 6 to 18 s each on 16 vCPUs (AMD EPYC)."]}